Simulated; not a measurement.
{"reaction": "[CeF₄(H₂O)₃]⁻ + F⁻ ⇌ [CeF₅(H₂O)]²⁻ + 2 H₂O", "what": "Binding of F⁻, to give Ce(III) with 5 × fluoride, at a net charge of −2", "ligand": {"name": "fluoride", "as_a_neutral_molecule": "HF", "SMILES_without_its_movable_protons,_and_with_its_donors_numbered": "[F-:1]"}, "about": "An equilibrium in water at 25 °C and infinite dilution, of the sort that decides what wet etches, cleans and polishes dissolve and keep in solution. A complex here has one central atom, and is given in its lowest form found, with whatever number of bound waters that has. Ions and ligands are crossed to fill series, so many of these species would really precipitate, polymerise or react further, or form too slowly to be seen, and none of that is considered.", "series": ["Binding of F⁻, to give M(III) with 5 × fluoride, at a net charge of −2", "Binding of L, with a charge of −1, to give Ce(III) with 5 × L, at a net charge of −2", "Binding of F⁻, to give Ce(III) with n × fluoride, at a net charge of +3 − n"], "method": {"solvent": "There are two models of the water, both inside a continuum. The fuller one gives each solute 12 explicit outer waters, beyond any that are bound to its centre. The other has no outer waters. The continuum has no hydrogen bonds, and hydrates small or highly charged ions too weakly, so without outer waters a reaction that neutralises charge is often too favourable by many powers of ten.", "structures": "The learned potential OrbMol-v2, with a cheap continuum and corrections from DFT, searched the number of bound waters, the donors, the protons' places, the shape and the conformation. The lowest forms were then relaxed in B3LYP-D4 by PySCF, in C-PCM water with SMD's radii, with def2-SVP on H to F, def2-TZVP on heavier atoms (less the main groups' f functions), and diffuse functions on N, chalcogens and halogens. They were ranked by their free energy in ωB97M-V, the main method, less 8 kJ/mol for each bound water, which is our estimate of its gain from outer waters. The lowest was given outer waters, as were any close second and any likely form with one or two more bound waters, which may last only among outer ones. The lowest of those was then taken, by that method and the potential's vibrations, or by DFT's own where those were in doubt. It's used in every method. The model with no outer waters uses the form from which that cluster was begun, which needn't be its own lowest. Except under its clusters, a species is described below as it is with no outer waters.", "outer_waters": "The learned potential searched about 250 arrangements of the outer waters on that form, and B3LYP-D4 relaxed the whole of the likeliest cluster in which the solute keeps its protons and ligands. Its vibrations are from one-sided differences of DFT's forces, less the potential's estimate of their anharmonic error. A solute X has the chemical potential of X(H₂O)₁₂, less that of (H₂O)₁₂ at a twelfth of the liquid's concentration. One minimum so stands for the liquid's many arrangements. Bound waters may come off as it relaxes, which leaves more than 12 outer ones, and those further ones are subtracted at water's own chemical potential. The solute's conformation isn't searched again among the waters, so it may keep an inner hydrogen bond that they would really open. A free ligand, or an ion with only water's ligands, usually has the mean of two or three independent searches. Any CCSD(T) value with outer waters is ωB97M-V's, plus what CCSD(T) changes in the reaction without them, in which each proton is for this counted as H₃O⁺ less H₂O. There is none if a species has another form among the waters.", "free_energies": "All methods share the terms for nuclear motion: a rigid rotor with B3LYP-D4's unscaled harmonic vibrations, from differences of its forces, with Grimme's free-rotor entropy for modes under about 100 cm⁻¹. Small imaginary wavenumbers, which waters' nearly free turns often give, count as real. The terms include the spin's multiplicity and the symmetry number, which for a complex and its clusters is that of its donors on the nearest ideal polyhedron, halved if it's chiral and its ligand isn't. A linear complex has the whole molecule's, if that is larger. Other forms, conformers and orbital degeneracy aren't counted. Solutes are at 1 mol/L, and water is the pure liquid.", "stand_ins": "So it searched again, with a closed-shell element standing in for the centre, for the forms and outer waters of [CeF₄(H₂O)₃]⁻, and for the forms and outer waters of [CeF₅]²⁻. DFT relaxed both results with the real element, and the second was taken if it was clearly lower or a new form.", "energies": "Final energies are single points by PySCF, in the def2-TZVPD basis with density fitting, in SMD's continuum of water at 25 °C, with SMD18's radii for Br and I and at least 2 Å for each metal. Elements past Kr have def2's scalar-relativistic core potentials, and there is no other relativity, no spin–orbit coupling and no counterpoise correction. The second continuum is C-PCM, with 1.2 times the van der Waals radii (1.32 Å for H, and at least 2.4 Å for metals) and no surface tensions. The values in a vacuum are on the same structures. There most ions with two or more negative charges don't bind their last electrons, which only the basis holds in. Ce has def2-TZVP, with no diffuse functions. Open shells are unrestricted. Several fillings of the centre's open shell were tried where its levels lie close. ", "water": "With outer waters, a water molecule's chemical potential is the step from (H₂O)₁₂ to (H₂O)₁₃, by the means of about 16 searches of each. Without them, it's that of one molecule in the continuum, at 55.34 mol/L.", "properties": "Charges, spins and Wiberg's bond orders are of ωB97M-V's orbitals in SMD, in intrinsic atomic orbitals that are built on the free atoms' Hartree–Fock orbitals. The frontier levels are that calculation's too, where the lowest empty one is often a diffuse state, and the dipole is about the centre of mass.", "tests": "Of 464 species that were searched again with twice the starts, 13 came out over 14 kJ/mol lower with outer waters, which is 2.5 powers of ten in a constant, and 13 as much higher. The largest fall was 25 kJ/mol. Of 925 searches of outer waters on ions that had several, 1 ended over 25 kJ/mol above their middle one, or the lower of two. Such a stray is left out, but wouldn't be noticed in a complex with a ligand, which nearly always has only one. In 189 reactions with no outer waters, ωB97M-V/def2-QZVPPD was 2.9 kJ/mol from the main method on average (4.2% of their free energies' mean size). In 189 reactions with no outer waters, ωB97M-V by Psi4 was 0.9 kJ/mol from the main method on average (1.3% of their free energies' mean size).", "runs": "The runs below include those on rival forms, whose warnings needn't apply to the forms that are used."}, "results": [{"model": "with 12 outer waters", "equation": "[CeF₄(H₂O)₃]⁻ + F⁻ ⇌ [CeF₅(H₂O)]²⁻ + 2 H₂O", "known_error": "Against 553 binding constants that were measured, or follow from measured constants, ωB97M-V's values with 12 outer waters were 2.5 powers of ten off on average (50% of their mean size), with a mean error of +1.8. The other methods' average misses were: PBE0-D3(BJ) 3.3, r²SCAN-D4 2.9, CCSD(T) 2.5 (on 131). Between like-charged cases that differ only in the ion or the ligand, the 2741 changes were off by 67% of their measured mean size, and 92% of the 1754 of a power of ten or more had the right sign. Within one oxidation state, the 2708 changes were off by 67% of their measured mean size, and 92% of the 1736 of a power of ten or more had the right sign. The check of ωB97M-V, whose marks were 2 powers of ten, 50% and 85%, was missed. For the 270 with a ligand that we class, like this one, as binding by one donor, the mean error was +0.3, with a standard deviation of 1.9. For the 12 with this case's charges, the mean error was −0.8, with a standard deviation of 2.0. For the 12 with this ion, the mean error was +1.8, with a standard deviation of 2.0. For the 44 with this ligand, the mean error was +0.1, with a standard deviation of 1.5.", "scatter": "Independent searches of one solute's outer waters scatter by about 6 kJ/mol, which here is a standard deviation of about 1.5 in the value.", "log₁₀ K of binding": {"ωB97M-V": -2.4, "PBE0-D3(BJ)": -1.3, "r²SCAN-D4": -2.8}, "agreement": "The 3 methods agree in sign, and span 1.5, or 62% of ωB97M-V's value. They share the structures and the model of the water, whose errors aren't in that spread."}, {"model": "with no outer waters", "equation": "[CeF₄(H₂O)₃]⁻ + F⁻ ⇌ [CeF₅]²⁻ + 3 H₂O", "known_error": "Against 553 binding constants that were measured, or follow from measured constants, ωB97M-V's values with no outer waters were 9.3 powers of ten off on average (185% of their mean size), with a mean error of +9.3. The other methods' average misses were: PBE0-D3(BJ) 10.0, r²SCAN-D4 10.1, LC-ωPBE-D3(BJ) 10.4, CCSD(T) 9.1 (on 188). Between like-charged cases that differ only in the ion or the ligand, the 2741 changes were off by 121% of their measured mean size, and 93% of the 1754 of a power of ten or more had the right sign. Within one oxidation state, the 2708 changes were off by 120% of their measured mean size, and 93% of the 1736 of a power of ten or more had the right sign. The check of ωB97M-V, whose marks were 2 powers of ten, 50% and 85%, was missed. For the 270 with a ligand that we class, like this one, as binding by one donor, the mean error was +6.9, with a standard deviation of 5.1. For the 12 with this case's charges, the mean error was +3.5, with a standard deviation of 5.4. For the 12 with this ion, the mean error was +8.8, with a standard deviation of 4.4. For the 44 with this ligand, the mean error was +14.4, with a standard deviation of 3.7.", "log₁₀ K of binding": {"ωB97M-V": 11.6, "PBE0-D3(BJ)": 12.4, "r²SCAN-D4": 11.4, "LC-ωPBE-D3(BJ)": 13.0}, "agreement": "The 4 methods agree in sign, and span 1.6, or 14% of ωB97M-V's value. They share the structures and the model of the water, whose errors aren't in that spread.", "in_another_continuum": {"ωB97M-V in C-PCM": 11.2}}], "free_energy's_parts_kJ_per_mol": {"ωB97M-V energy in a vacuum": 234.0, "ωB97M-V SMD solvation": -250.8, "B3LYP-D4 nuclear motion, with spin and symmetry": -49.3, "total with no outer waters": -66.1, "ωB97M-V change to the model with outer waters": 79.8, "total with 12 outer waters": 13.7}, "species": [{"species": "[CeF₄(H₂O)₃]⁻", "spin": "doublet", "spins_tried": ["doublet"], "ωB97M-V_⟨S²⟩": 0.751, "coordination_number": 7, "shape": "distorted capped trigonal prismatic", "opposite_each_other": ["H₂O and H₂O"], "bonds_to_the_centre": [{"donor": "F", "B3LYP-D4_lengths_Å": [2.248, 2.289, 2.293, 2.307], "ωB97M-V_bond_orders": [0.64, 0.56, 0.56, 0.53]}, {"donor": "H₂O", "B3LYP-D4_lengths_Å": [2.784, 2.787, 2.942], "ωB97M-V_bond_orders": [0.18, 0.19, 0.14]}], "ωB97M-V_charges_e": {"Ce": 1.41, "F, on average": -0.64, "H₂O, on average": 0.05}, "ωB97M-V_spin_on_the_centre": 1.0, "most_positive_proton": {"on": "O", "ωB97M-V_charge_e": 0.417, "B3LYP-D4_bond_length_Å": 0.97}, "ωB97M-V_levels_eV": {"highest filled": -7.814, "lowest empty": 0.503}, "ωB97M-V_dipole_D": 2.66, "ωB97M-V_SMD_solvation_energy_kJ_per_mol": -312.5, "B3LYP-D4_zero_point_energy_kJ_per_mol": 198.3, "symmetry_number": 0.5, "searched": {"relaxations by the learned potential": 699, "constitutions ranked by DFT": 39, "forms that DFT began to relax": 23}, "other_forms": [{"form": "[CeF₄(H₂O)₂]⁻", "spin": "doublet", "shape": "octahedral", "donors": {"F": 4, "H₂O": 2}, "free_energy_above_it_with_no_outer_waters_kJ_per_mol": {"ωB97M-V": -9.6, "PBE0-D3(BJ)": -13.3, "r²SCAN-D4": -7.5, "LC-ωPBE-D3(BJ)": -15.4}}, {"form": "[CeF₄(H₂O)]⁻", "spin": "doublet", "shape": "trigonal bipyramidal", "donors": {"F": 4, "H₂O": 1}, "free_energy_above_it_with_no_outer_waters_kJ_per_mol": {"ωB97M-V": -16.4, "PBE0-D3(BJ)": -22.5, "r²SCAN-D4": -9.8, "LC-ωPBE-D3(BJ)": -27.8}}], "forms_compared_with_outer_waters": {"about": "Each is from its own search, and as DFT left it. Their free energies are by ωB97M-V and the learned potential's vibrations, and are unsure by about 10 kJ/mol. ", "forms": [{"form": "[CeF₄(H₂O)₃]⁻", "spin": "doublet", "shape": "capped trigonal prismatic", "donors": {"F": 4, "H₂O": 3}, "free_energy_kJ_per_mol": 0}, {"form": "[CeF₄(H₂O)₄]⁻", "spin": "doublet", "shape": "dodecahedral", "donors": {"F": 4, "H₂O": 4}, "free_energy_kJ_per_mol": 9}, {"form": "[CeF₄(H₂O)₂]⁻", "spin": "doublet", "shape": "octahedral", "donors": {"F": 4, "H₂O": 2}, "free_energy_kJ_per_mol": 12}]}, "its_clusters_with_outer_waters": [{"hydrogen_bonds_given_to_the_outer_waters": 5, "hydrogen_bonds_taken_from_them": 8, "ωB97M-V_charge_on_them_e": -0.24, "B3LYP-D4_bonds_to_the_centre_Å": {"F": [2.3, 2.302, 2.342, 2.366], "H₂O": [2.599, 2.68, 2.696]}, "ωB97M-V_chemical_potential_less_that_with_no_outer_waters_kJ_per_mol": -56.2}]}, {"species": "F⁻", "spin": "singlet", "ωB97M-V_most_negative_donor's_charge_e": -1.0, "ωB97M-V_levels_eV": {"highest filled": -10.196, "lowest empty": 3.901}, "ωB97M-V_dipole_D": 0.0, "ωB97M-V_SMD_solvation_energy_kJ_per_mol": -358.7, "B3LYP-D4_zero_point_energy_kJ_per_mol": 0.0, "symmetry_number": 1, "its_clusters_with_outer_waters": [{"hydrogen_bonds_given_to_the_outer_waters": 0, "hydrogen_bonds_taken_from_them": 5, "ωB97M-V_charge_on_them_e": -0.36, "ωB97M-V_chemical_potential_less_that_with_no_outer_waters_kJ_per_mol": -73.5}, {"hydrogen_bonds_given_to_the_outer_waters": 0, "hydrogen_bonds_taken_from_them": 4, "ωB97M-V_charge_on_them_e": -0.35, "ωB97M-V_chemical_potential_less_that_with_no_outer_waters_kJ_per_mol": -68.4}, {"hydrogen_bonds_given_to_the_outer_waters": 0, "hydrogen_bonds_taken_from_them": 4, "ωB97M-V_charge_on_them_e": -0.33, "ωB97M-V_chemical_potential_less_that_with_no_outer_waters_kJ_per_mol": -70.5}]}, {"species": "[CeF₅]²⁻", "spin": "doublet", "spins_tried": ["doublet"], "ωB97M-V_⟨S²⟩": 0.751, "coordination_number": 5, "shape": "trigonal bipyramidal", "bonds_to_the_centre": [{"donor": "F", "B3LYP-D4_lengths_Å": [2.271, 2.276, 2.284, 2.309, 2.311], "ωB97M-V_bond_orders": [0.6, 0.59, 0.58, 0.56, 0.55]}], "ωB97M-V_charges_e": {"Ce": 1.38, "F, on average": -0.68}, "ωB97M-V_spin_on_the_centre": 1.01, "ωB97M-V_levels_eV": {"highest filled": -7.205, "lowest empty": 0.617}, "ωB97M-V_dipole_D": 0.48, "ωB97M-V_SMD_solvation_energy_kJ_per_mol": -829.6, "B3LYP-D4_zero_point_energy_kJ_per_mol": 12.8, "B3LYP-D4_symmetric_stretch_of_the_bonds_to_the_centre_cm⁻¹": 382, "symmetry_number": 6, "searched": {"relaxations by the learned potential": 704, "constitutions ranked by DFT": 25, "forms that DFT began to relax": 30}, "B3LYP-D4_harmonic_wavenumbers_cm⁻¹": "36 51 67 72 75 97 108 297 300 324 327 382", "B3LYP-D4_atoms_Å": "Ce 0.000 0.000 0.000; F -0.410 1.791 -1.356; F 2.049 -0.978 -0.026; F -0.693 -1.411 -1.691; F -1.538 -0.882 1.427; F 0.742 1.454 1.635", "forms_compared_with_outer_waters": {"about": "Each is from its own search, and as DFT left it. Their free energies are by ωB97M-V and the learned potential's vibrations, and are unsure by about 10 kJ/mol. ", "forms": [{"form": "[CeF₅(H₂O)]²⁻", "spin": "doublet", "shape": "octahedral", "donors": {"F": 5, "H₂O": 1}, "free_energy_kJ_per_mol": 0}, {"form": "[CeF₅]²⁻", "spin": "doublet", "shape": "trigonal bipyramidal", "donors": {"F": 5}, "free_energy_kJ_per_mol": 21}]}, "its_clusters_with_outer_waters": [{"its_form_in_this_cluster": {"form": "[CeF₅(H₂O)]²⁻", "spin": "doublet", "shape": "octahedral", "donors": {"F": 5, "H₂O": 1}}, "hydrogen_bonds_given_to_the_outer_waters": 2, "hydrogen_bonds_taken_from_them": 10, "ωB97M-V_charge_on_them_e": -0.54, "B3LYP-D4_bonds_to_the_centre_Å": {"F": [2.272, 2.325, 2.335, 2.354, 2.36], "H₂O": [2.695]}, "ωB97M-V_chemical_potential_less_that_with_no_outer_waters_kJ_per_mol": -74.3}], "the_first_cluster's_B3LYP-D4_atoms_Å": "Ce 0.000 0.000 0.000; F -0.453 -2.231 0.599; F -2.302 0.387 0.033; F 2.360 0.013 0.034; F 0.131 1.975 -1.220; F 0.091 0.882 2.092; O 0.446 -1.221 -2.361; O -3.271 0.738 -2.436; H 1.340 -1.613 -2.191; H -0.188 -1.983 -2.292; H -2.552 1.190 -2.933; H -2.927 0.677 -1.513; O -4.055 -1.655 0.242; H -4.091 -1.900 -0.703; H -3.415 -0.908 0.249; O 2.404 3.456 4.819; H 2.078 3.342 3.889; H 1.868 4.178 5.179; O -1.075 2.051 -3.583; H -0.622 2.030 -2.702; H -0.631 1.335 -4.099; O 1.530 3.114 2.250; H 2.296 2.890 1.672; H 0.967 2.302 2.220; O 0.252 -0.032 -4.804; H 0.340 -0.533 -3.953; H -0.303 -0.589 -5.369; O 2.883 -2.137 -1.466; H 2.845 -1.337 -0.890; H 2.500 -2.846 -0.899; O 0.146 4.378 -4.405; H -0.369 3.564 -4.175; H -0.490 5.105 -4.332; O 1.710 4.000 -2.041; H 1.234 4.238 -2.864; H 1.178 3.256 -1.679; O -1.345 -3.181 -1.790; H -2.203 -2.776 -2.055; H -1.196 -2.916 -0.855; O 1.564 -3.910 0.238; H 0.786 -3.319 0.401; H 1.199 -4.684 -0.216; O 3.585 2.276 0.562; H 4.391 2.067 1.056; H 3.177 1.396 0.349; O -3.682 -1.928 -2.582; H -4.222 -2.199 -3.338; H -3.537 -0.949 -2.676"}], "run_times": ["a search by a learned potential (OrbMol-v2, with a cheap continuum), with single points by B3LYP-D4 in C-PCM water in PySCF, 3 runs (3 to 17 atoms): 18 to 299 s each on 8 vCPUs (AMD EPYC).", "relaxation of the likeliest forms by B3LYP-D4 in C-PCM water, in PySCF, 6 runs (17 to 20 atoms): 292 to 1,556 s each on 16 vCPUs (AMD EPYC).", "a search by a learned potential (OrbMol-v2, with a cheap continuum), with single points and forces by B3LYP-D4 in C-PCM water in PySCF, 2 runs (18 to 20 atoms): 502 to 714 s each on 8 vCPUs (AMD EPYC, Intel Xeon).", "a search by a learned potential (OrbMol-v2, with a cheap continuum and a closed-shell stand-in for the centre), with single points by B3LYP-D4 in C-PCM water in PySCF, 2 runs (9 to 17 atoms): 194 to 470 s each on 8 vCPUs (AMD EPYC).", "a search by a learned potential (OrbMol-v2, with a cheap continuum and a closed-shell stand-in for the centre), with single points and forces by B3LYP-D4 in C-PCM water in PySCF, 2 runs (18 to 20 atoms): 616 to 1,226 s each on 8 vCPUs (AMD EPYC, Intel Xeon).", "relaxation of the likeliest forms by B3LYP-D4 in C-PCM water, in PySCF (3 atoms): 17 s on 4 vCPUs (AMD EPYC).", "vibrations by B3LYP-D4 in C-PCM water, in PySCF, 2 runs (3 to 6 atoms): 5 to 197 s each on 4 vCPUs (AMD EPYC, Intel Xeon).", "def2-TZVPD single points in PySCF, in four functionals in SMD water, and in ωB97M-V also in C-PCM and a vacuum, 12 runs (1 to 14 atoms): 8 to 593 s each on 4 vCPUs (AMD EPYC, Intel Xeon).", "vibrations by B3LYP-D4 in C-PCM water, in PySCF, 3 runs (8 to 14 atoms): 128 to 341 s each on 16 vCPUs (AMD EPYC).", "a search for forms with more bound waters by a learned potential (OrbMol-v2, with a cheap continuum), with single points by B3LYP-D4 in C-PCM water in PySCF, 2 runs (12 to 17 atoms): 150 to 188 s each on 8 vCPUs (Intel Xeon).", "a search of outer waters by a learned potential (OrbMol-v2, with a cheap continuum), 9 runs (37 to 53 atoms): 409 to 878 s each on 32 vCPUs (AMD EPYC, Intel Xeon).", "relaxation with outer waters by B3LYP-D4 in C-PCM water, in PySCF, 13 runs (37 to 50 atoms): 219 to 4,207 s each on 16 vCPUs (AMD EPYC, Intel Xeon).", "a search of outer waters by a learned potential (OrbMol-v2, with a cheap continuum), with a closed-shell stand-in for the centre, 6 runs (42 to 53 atoms): 432 to 1,320 s each on 32 vCPUs (AMD EPYC, Intel Xeon).", "def2-TZVPD single points in PySCF, in three functionals in SMD water, 5 runs (42 to 50 atoms): 917 to 1,789 s each on 16 vCPUs (AMD EPYC).", "relaxation with outer waters by B3LYP-D4 in C-PCM water, in PySCF, 2 runs (53 atoms): 1,159 to 1,299 s each on 32 vCPUs (AMD EPYC, Intel Xeon).", "def2-TZVPD single points in PySCF, in three functionals in SMD water (53 atoms): 1,040 s on 32 vCPUs (AMD EPYC).", "vibrations with outer waters by B3LYP-D4 in C-PCM water, in PySCF, 9 runs (37 to 50 atoms): 590 to 2,335 s each on 32 vCPUs (AMD EPYC).", "single point by B3LYP-D4 in C-PCM water, in PySCF (1 atoms): 10 s on 4 vCPUs (AMD EPYC).", "def2-TZVPD single points in PySCF, in three functionals in SMD water, 3 runs (37 atoms): 510 to 528 s each on 8 vCPUs (AMD EPYC).", "relaxation of the likeliest forms by B3LYP-D4 in C-PCM water, in PySCF, 2 runs (9 atoms): 490 to 958 s each on 8 vCPUs (AMD EPYC, Intel Xeon)."]}